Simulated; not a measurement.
{"material": "amorphous Si₀.₆Be₀.₄O₁.₆ on GaN", "family": "amorphous insulators on GaN and silicon carbide", "design": {"channel": "GaN", "host": "Si", "guest": "Be", "share": 0.4, "nitrogen": 0}, "what": "one periodic stack of amorphous Si₀.₆Be₀.₄O₁.₆ and GaN(0001), with two interfaces", "formula": "Be20Ga120H18N120O89Si30", "method": "Quenched from the melt with the learned potential PET-MAD, and partly relaxed in r²SCAN with the channel's inner planes held. The barriers use this stack's line-up, HSE06 edges for the channel, and dielectric-dependent PBE0 edges for the vibrating glass. The channel is two mirrored halves, whose backs are capped with hydrogen and face each other across a gap.", "check_against_measurements": {"summary": "Barriers for holes were compared with 18 photoemission values from three groups, mostly of simple oxides on GaN. A change of insulator within one group's values was 0.63 eV off, against 1.03 eV for predicting no change, but among the metal oxides alone it was hardly better than predicting no change. Barriers for electrons failed the same check (1.6 eV off, no better than no change), and oxynitrides, the interface's own dipole and the other properties are unchecked.", "properties": {"barrier for holes": {"bar": "missed, with an error in a change of 0.63 eV, where 0.5 was allowed and predicting no change gives 1.03", "least_change_taken_as_resolved": "0.65 eV"}}, "failed": {"barrier for electrons": "an error in a change of 1.63 eV, against a bar of 0.50 and 1.60 for predicting no change"}}, "known_limit": "Against 12 measured cases on GaN and SiC, ten of this method's conduction edges were within about 0.8 eV, as often high as low. MgO's was about 3 eV too low, and that of an oxide of Al and Ti 1.5 eV too high. So a change in the barrier for electrons between insulators was no better than predicting none.", "caveats": ["By our own rule, a cell is partly crystallised if its cations' strongest Bragg peak is over half a perfect crystal's. Glassy ones have 0.15 to 0.4 of it, and some lie between.", "The hybrid's gaps of these glasses can miss those of real films by about 2 eV either way. Silica's is 9.9 eV against a measured 8.9 (Afanas'ev and Stesmans, 2000), and MgO's barriers on GaN are 2.3 eV for holes and 0.1 for electrons, against a measured 1.2 and 2.8 (Supardan and colleagues, 2019)."], "against_photoemission": "This very pair wasn't compared. In the check's SiO₂ on GaN, the barrier for holes is within 0.1 eV of the median of 2 series of measurements (whose values span 1.2 eV). This design may miss by another amount.", "quench_ps": 13.8, "partly_crystallised": false, "strongest_bragg_peak_of_the_cations": 0.182, "barriers_ev": {"electrons": 4.852, "holes": 1.26}, "r2scan_gap_at_one_k_point_ev": 0.432, "largest_force_left_ev_angstrom": 0.102, "structure_from_learned_potential": {"lattice_angstrom": [[9.567, 5.524, 0.0], [-9.567, 5.524, 0.0], [0.0, 0.0, 46.629]], "sites_fractional": [["Ga", 0.006, 0.5182, 0.6012], ["Ga", 0.1687, 0.8339, 0.6049], ["Ga", 0.0073, 0.0141, 0.6052], ["Ga", 0.1731, 0.3475, 0.6037], ["Ga", 0.3418, 0.6768, 0.6016], ["Ga", 0.3301, 0.1647, 0.5941], ["Ga", 0.5028, 0.499, 0.6001], ["Ga", 0.6666, 0.834, 0.603], ["Ga", 0.5054, 0.0045, 0.5993], ["Ga", 0.668, 0.3282, 0.5988], ["Ga", 0.833, 0.6655, 0.6], ["Ga", 0.8396, 0.1684, 0.5988], ["N", 0.1773, 0.6761, 0.5874], ["N", 0.3346, 0.0005, 0.5863], ["N", 0.1692, 0.1789, 0.5876], ["N", 0.3406, 0.5078, 0.5885], ["N", 0.5057, 0.8386, 0.5872], ["N", 0.501, 0.3313, 0.5864], ["N", 0.668, 0.6667, 0.5881], ["N", 0.8365, 0.9952, 0.5878], ["N", 0.6734, 0.168, 0.5862], ["N", 0.8323, 0.4996, 0.5871], ["N", 0.0019, 0.8391, 0.5908], ["N", 0.0071, 0.3475, 0.5891], ["Ga", 0.1687, 0.6686, 0.5459], ["Ga", 0.333, 0.998, 0.5448], ["Ga", 0.1646, 0.1679, 0.5454], ["Ga", 0.3336, 0.5009, 0.5462], ["Ga", 0.5008, 0.8333, 0.5457], ["Ga", 0.5009, 0.3341, 0.5445], ["Ga", 0.6671, 0.6675, 0.5459], ["Ga", 0.8336, 0.9978, 0.5462], ["Ga", 0.6675, 0.1663, 0.5448], ["Ga", 0.8339, 0.5002, 0.5452], ["Ga", 0.0015, 0.8354, 0.5473], ["Ga", 0.0018, 0.3362, 0.5464], ["N", 0.0, 0.5, 0.5323], ["N", 0.1667, 0.8333, 0.5323], ["N", 0.0, 0.0, 0.5323], ["N", 0.1667, 0.3333, 0.5323], ["N", 0.3333, 0.6667, 0.5323], ["N", 0.3333, 0.1667, 0.5323], ["N", 0.5, 0.5, 0.5323], ["N", 0.6667, 0.8333, 0.5323], ["N", 0.5, 0.0, 0.5323], ["N", 0.6667, 0.3333, 0.5323], ["N", 0.8333, 0.6667, 0.5323], ["N", 0.8333, 0.1667, 0.5323], ["Ga", 0.0, 0.5, 0.4903], ["Ga", 0.1667, 0.8333, 0.4903], ["Ga", 0.0, 0.0, 0.4903], ["Ga", 0.1667, 0.3333, 0.4903], ["Ga", 0.3333, 0.6667, 0.4903], ["Ga", 0.3333, 0.1667, 0.4903], ["Ga", 0.5, 0.5, 0.4903], ["Ga", 0.6667, 0.8333, 0.4903], ["Ga", 0.5, 0.0, 0.4903], ["Ga", 0.6667, 0.3333, 0.4903], ["Ga", 0.8333, 0.6667, 0.4903], ["Ga", 0.8333, 0.1667, 0.4903], ["N", 0.1667, 0.6667, 0.4766], ["N", 0.3333, 1.0, 0.4766], ["N", 0.1667, 0.1667, 0.4766], ["N", 0.3333, 0.5, 0.4766], ["N", 0.5, 0.8333, 0.4766], ["N", 0.5, 0.3333, 0.4766], ["N", 0.6667, 0.6667, 0.4766], ["N", 0.8333, 1.0, 0.4766], ["N", 0.6667, 0.1667, 0.4766], ["N", 0.8333, 0.5, 0.4766], ["N", 0.0, 0.8333, 0.4766], ["N", 1.0, 0.3333, 0.4766], ["Ga", 0.1667, 0.6667, 0.4346], ["Ga", 0.3333, 1.0, 0.4346], ["Ga", 0.1667, 0.1667, 0.4346], ["Ga", 0.3333, 0.5, 0.4346], ["Ga", 0.5, 0.8333, 0.4346], ["Ga", 0.5, 0.3333, 0.4346], ["Ga", 0.6667, 0.6667, 0.4346], ["Ga", 0.8333, 1.0, 0.4346], ["Ga", 0.6667, 0.1667, 0.4346], ["Ga", 0.8333, 0.5, 0.4346], ["Ga", 0.0, 0.8333, 0.4346], ["Ga", 1.0, 0.3333, 0.4346], ["N", 0.0, 0.5, 0.4209], ["N", 0.1667, 0.8333, 0.4209], ["N", 0.0, 0.0, 0.4209], ["N", 0.1667, 0.3333, 0.4209], ["N", 0.3333, 0.6667, 0.4209], ["N", 0.3333, 0.1667, 0.4209], ["N", 0.5, 0.5, 0.4209], ["N", 0.6667, 0.8333, 0.4209], ["N", 0.5, 0.0, 0.4209], ["N", 0.6667, 0.3333, 0.4209], ["N", 0.8333, 0.6667, 0.4209], ["N", 0.8333, 0.1667, 0.4209], ["Ga", 0.0, 0.5, 0.3789], ["Ga", 0.1667, 0.8333, 0.3789], ["Ga", 0.0, 0.0, 0.3789], ["Ga", 0.1667, 0.3333, 0.3789], ["Ga", 0.3333, 0.6667, 0.3789], ["Ga", 0.3333, 0.1667, 0.3789], ["Ga", 0.5, 0.5, 0.3789], ["Ga", 0.6667, 0.8333, 0.3789], ["Ga", 0.5, 0.0, 0.3789], ["Ga", 0.6667, 0.3333, 0.3789], ["Ga", 0.8333, 0.6667, 0.3789], ["Ga", 0.8333, 0.1667, 0.3789], ["N", 0.1667, 0.6667, 0.3652], ["N", 0.3333, 1.0, 0.3652], ["N", 0.1667, 0.1667, 0.3652], ["N", 0.3333, 0.5, 0.3652], ["N", 0.5, 0.8333, 0.3652], ["N", 0.5, 0.3333, 0.3652], ["N", 0.6667, 0.6667, 0.3652], ["N", 0.8333, 1.0, 0.3652], ["N", 0.6667, 0.1667, 0.3652], ["N", 0.8333, 0.5, 0.3652], ["N", 0.0, 0.8333, 0.3652], ["N", 1.0, 0.3333, 0.3652], ["H", 0.3333, 1.0, 0.3433], ["H", 0.1667, 0.1667, 0.3433], ["H", 0.3333, 0.5, 0.3433], ["H", 0.5, 0.8333, 0.3433], ["H", 0.6667, 0.6667, 0.3433], ["H", 0.6667, 0.1667, 0.3433], ["H", 0.8333, 0.5, 0.3433], ["H", 0.0, 0.8333, 0.3433], ["H", 1.0, 0.3333, 0.3433], ["Ga", 0.9887, 0.4877, 0.9995], ["Ga", 0.1764, 0.832, 0.9988], ["Ga", 0.9938, 0.993, 0.0003], ["Ga", 0.1604, 0.3278, 0.9994], ["Ga", 0.3331, 0.6617, 0.9985], ["Ga", 0.3212, 0.1627, 0.9997], ["Ga", 0.5045, 0.4883, 0.9973], ["Ga", 0.6624, 0.8252, 1.0], ["Ga", 0.499, 0.0105, 0.0029], ["Ga", 0.658, 0.3168, 0.0019], ["Ga", 0.8311, 0.6576, 0.9968], ["Ga", 0.8308, 0.1558, 0.0024], ["N", 0.1619, 0.6572, 0.0122], ["N", 0.3303, 0.0038, 0.015], ["N", 0.1584, 0.1613, 0.0142], ["N", 0.3363, 0.4946, 0.0111], ["N", 0.4975, 0.8356, 0.0125], ["N", 0.4933, 0.3209, 0.0141], ["N", 0.6644, 0.6577, 0.0123], ["N", 0.8284, 0.9903, 0.0154], ["N", 0.6725, 0.1633, 0.0173], ["N", 0.823, 0.4903, 0.0138], ["N", 0.0025, 0.8267, 0.0111], ["N", 0.9954, 0.3265, 0.014], ["Ga", 0.166, 0.6654, 0.0548], ["Ga", 0.3325, 0.001, 0.0563], ["Ga", 0.1657, 0.1659, 0.0557], ["Ga", 0.3344, 0.4993, 0.0544], ["Ga", 0.5002, 0.8337, 0.0552], ["Ga", 0.4989, 0.3318, 0.0558], ["Ga", 0.6667, 0.6648, 0.0547], ["Ga", 0.8328, 0.9987, 0.0564], ["Ga", 0.668, 0.1669, 0.0577], ["Ga", 0.8321, 0.4993, 0.0554], ["Ga", 0.0002, 0.832, 0.0544], ["Ga", 0.9996, 0.3328, 0.0557], ["N", 0.0, 0.5, 0.0694], ["N", 0.1667, 0.8333, 0.0694], ["N", 0.0, 0.0, 0.0694], ["N", 0.1667, 0.3333, 0.0694], ["N", 0.3333, 0.6667, 0.0694], ["N", 0.3333, 0.1667, 0.0694], ["N", 0.5, 0.5, 0.0694], ["N", 0.6667, 0.8333, 0.0694], ["N", 0.5, 0.0, 0.0694], ["N", 0.6667, 0.3333, 0.0694], ["N", 0.8333, 0.6667, 0.0694], ["N", 0.8333, 0.1667, 0.0694], ["Ga", 0.0, 0.5, 0.1114], ["Ga", 0.1667, 0.8333, 0.1114], ["Ga", 0.0, 0.0, 0.1114], ["Ga", 0.1667, 0.3333, 0.1114], ["Ga", 0.3333, 0.6667, 0.1114], ["Ga", 0.3333, 0.1667, 0.1114], ["Ga", 0.5, 0.5, 0.1114], ["Ga", 0.6667, 0.8333, 0.1114], ["Ga", 0.5, 0.0, 0.1114], ["Ga", 0.6667, 0.3333, 0.1114], ["Ga", 0.8333, 0.6667, 0.1114], ["Ga", 0.8333, 0.1667, 0.1114], ["N", 0.1667, 0.6667, 0.1251], ["N", 0.3333, 1.0, 0.1251], ["N", 0.1667, 0.1667, 0.1251], ["N", 0.3333, 0.5, 0.1251], ["N", 0.5, 0.8333, 0.1251], ["N", 0.5, 0.3333, 0.1251], ["N", 0.6667, 0.6667, 0.1251], ["N", 0.8333, 1.0, 0.1251], ["N", 0.6667, 0.1667, 0.1251], ["N", 0.8333, 0.5, 0.1251], ["N", 0.0, 0.8333, 0.1251], ["N", 1.0, 0.3333, 0.1251], ["Ga", 0.1667, 0.6667, 0.1671], ["Ga", 0.3333, 1.0, 0.1671], ["Ga", 0.1667, 0.1667, 0.1671], ["Ga", 0.3333, 0.5, 0.1671], ["Ga", 0.5, 0.8333, 0.1671], ["Ga", 0.5, 0.3333, 0.1671], ["Ga", 0.6667, 0.6667, 0.1671], ["Ga", 0.8333, 1.0, 0.1671], ["Ga", 0.6667, 0.1667, 0.1671], ["Ga", 0.8333, 0.5, 0.1671], ["Ga", 0.0, 0.8333, 0.1671], ["Ga", 1.0, 0.3333, 0.1671], ["N", 0.0, 0.5, 0.1808], ["N", 0.1667, 0.8333, 0.1808], ["N", 0.0, 0.0, 0.1808], ["N", 0.1667, 0.3333, 0.1808], ["N", 0.3333, 0.6667, 0.1808], ["N", 0.3333, 0.1667, 0.1808], ["N", 0.5, 0.5, 0.1808], ["N", 0.6667, 0.8333, 0.1808], ["N", 0.5, 0.0, 0.1808], ["N", 0.6667, 0.3333, 0.1808], ["N", 0.8333, 0.6667, 0.1808], ["N", 0.8333, 0.1667, 0.1808], ["Ga", 0.0, 0.5, 0.2228], ["Ga", 0.1667, 0.8333, 0.2228], ["Ga", 0.0, 0.0, 0.2228], ["Ga", 0.1667, 0.3333, 0.2228], ["Ga", 0.3333, 0.6667, 0.2228], ["Ga", 0.3333, 0.1667, 0.2228], ["Ga", 0.5, 0.5, 0.2228], ["Ga", 0.6667, 0.8333, 0.2228], ["Ga", 0.5, 0.0, 0.2228], ["Ga", 0.6667, 0.3333, 0.2228], ["Ga", 0.8333, 0.6667, 0.2228], ["Ga", 0.8333, 0.1667, 0.2228], ["N", 0.1667, 0.6667, 0.2365], ["N", 0.3333, 1.0, 0.2365], ["N", 0.1667, 0.1667, 0.2365], ["N", 0.3333, 0.5, 0.2365], ["N", 0.5, 0.8333, 0.2365], ["N", 0.5, 0.3333, 0.2365], ["N", 0.6667, 0.6667, 0.2365], ["N", 0.8333, 1.0, 0.2365], ["N", 0.6667, 0.1667, 0.2365], ["N", 0.8333, 0.5, 0.2365], ["N", 0.0, 0.8333, 0.2365], ["N", 1.0, 0.3333, 0.2365], ["H", 0.3333, 1.0, 0.2584], ["H", 0.1667, 0.1667, 0.2584], ["H", 0.3333, 0.5, 0.2584], ["H", 0.5, 0.8333, 0.2584], ["H", 0.6667, 0.6667, 0.2584], ["H", 0.6667, 0.1667, 0.2584], ["H", 0.8333, 0.5, 0.2584], ["H", 0.0, 0.8333, 0.2584], ["H", 1.0, 0.3333, 0.2584], ["Si", 0.4765, 0.1887, 0.8847], ["Be", 0.5203, 0.9819, 0.8524], ["O", 0.6254, 0.0829, 0.8303], ["Si", 0.64, 0.4452, 0.6532], ["O", 0.9216, 0.929, 0.7129], ["O", 0.6296, 0.4268, 0.6865], ["Be", 0.9649, 0.9838, 0.8404], ["Si", 0.4887, 0.734, 0.6622], ["O", 0.9327, 0.0884, 0.8612], ["O", 0.7706, 0.0883, 0.962], ["O", 0.689, 0.5354, 0.79], ["O", 0.3368, 0.0756, 0.8143], ["O", 0.1853, 0.0176, 0.6914], ["Si", 0.7308, 0.2225, 0.8148], ["Si", 0.1793, 0.2477, 0.9374], ["O", 0.1673, 0.5806, 0.833], ["Be", 0.8013, 0.8451, 0.7351], ["Si", 0.1963, 0.5228, 0.8624], ["O", 0.8419, 0.6307, 0.9585], ["O", 0.3103, 0.7979, 0.9112], ["O", 0.4286, 0.2598, 0.719], ["Be", 0.7302, 0.7251, 0.8348], ["Si", 0.6457, 0.1756, 0.7525], ["O", 0.516, 0.8449, 0.6874], ["O", 0.1086, 0.7929, 0.8789], ["O", 0.0846, 0.2707, 0.7768], ["O", 0.2203, 0.2368, 0.8232], ["O", 0.6364, 0.3032, 0.8762], ["O", 0.1217, 0.3092, 0.9612], ["O", 0.1088, 0.9927, 0.8465], ["O", 0.6633, 0.8346, 0.7303], ["O", 0.9665, 0.0063, 0.962], ["O", 0.6551, 0.3187, 0.6388], ["O", 0.9905, 0.1723, 0.6821], ["Be", 0.9471, 0.0684, 0.8968], ["O", 0.819, 0.7668, 0.7619], ["Be", 0.2582, 0.5413, 0.6625], ["O", 0.6798, 0.3058, 0.7316], ["O", 0.4371, 0.1255, 0.6741], ["O", 0.5992, 0.7374, 0.8364], ["Si", 0.6507, 0.4646, 0.8215], ["O", 0.2893, 0.729, 0.7867], ["Be", 0.3689, 0.4195, 0.6603], ["O", 0.8773, 0.142, 0.6346], ["Si", 0.3341, 0.1673, 0.6925], ["O", 0.5186, 0.9482, 0.9347], ["O", 0.2567, 0.499, 0.7423], ["Si", 0.4275, 0.3154, 0.9401], ["Be", 0.9954, 0.0934, 0.7103], ["O", 0.3552, 0.6864, 0.9595], ["O", 0.4846, 0.3846, 0.8228], ["O", 0.8943, 0.5744, 0.7548], ["O", 0.4131, 0.5691, 0.6735], ["O", 0.1262, 0.5611, 0.8887], ["Si", 0.7674, 0.3228, 0.8952], ["O", 0.5483, 0.8764, 0.8768], ["O", 0.4695, 0.2288, 0.9183], ["Be", 0.0049, 0.5331, 0.7516], ["Be", 0.1823, 0.5516, 0.7236], ["Be", 0.8942, 0.8715, 0.789], ["O", 0.8628, 0.8595, 0.8216], ["O", 0.6455, 0.5252, 0.7361], ["Be", 0.9613, 0.3028, 0.7873], ["O", 0.5402, 0.4304, 0.9613], ["O", 0.1137, 0.1719, 0.7299], ["Si", 0.9106, 0.5522, 0.9418], ["Si", 0.5627, 0.8905, 0.722], ["O", 0.1167, 0.3558, 0.8592], ["Si", 0.8722, 0.1994, 0.6659], ["Be", 0.3767, 0.0031, 0.6521], ["Si", 0.2605, 0.1316, 0.8371], ["O", 0.6885, 0.8238, 0.9614], ["O", 0.9333, 0.5745, 0.686], ["O", 0.2079, 0.3808, 0.6434], ["Be", 0.1309, 0.2116, 0.6609], ["O", 0.5052, 0.4491, 0.6393], ["Si", 0.5946, 0.3798, 0.7203], ["O", 0.2883, 0.1918, 0.9592], ["Be", 0.1107, 0.8498, 0.8495], ["Si", 0.9546, 0.2439, 0.8545], ["Si", 0.2462, 0.7359, 0.8195], ["Si", 0.1989, 0.4496, 0.774], ["Si", 0.6439, 0.1042, 0.946], ["O", 0.0261, 0.6481, 0.6319], ["O", 0.276, 0.1721, 0.769], ["O", 0.0903, 0.0697, 0.6413], ["O", 0.5679, 0.1525, 0.9694], ["Si", 0.3428, 0.0785, 0.7796], ["O", 0.3635, 0.5967, 0.8668], ["O", 0.5098, 0.0246, 0.6378], ["O", 0.0846, 0.1597, 0.9117], ["O", 0.7172, 0.1486, 0.6761], ["O", 0.8336, 0.4684, 0.9122], ["Si", 0.4852, 0.746, 0.8542], ["O", 0.5062, 0.1399, 0.7704], ["O", 0.7327, 0.5923, 0.8431], ["Be", 0.3481, 0.3798, 0.8145], ["O", 0.2919, 0.2667, 0.6739], ["O", 0.4636, 0.0357, 0.8802], ["Si", 0.8164, 0.9624, 0.948], ["O", 0.8183, 0.9748, 0.9142], ["O", 0.7152, 0.3558, 0.82], ["O", 0.3426, 0.6897, 0.6417], ["O", 0.2842, 0.883, 0.9649], ["O", 0.4, 0.8196, 0.8367], ["O", 0.8989, 0.2552, 0.8214], ["O", 0.1516, 0.8042, 0.8226], ["O", 0.946, 0.3705, 0.6635], ["Si", 0.2784, 0.7921, 0.7563], ["O", 0.9905, 0.4287, 0.7233], ["Si", 0.3561, 0.8178, 0.9455], ["Be", 0.5967, 0.1506, 0.6606], ["O", 0.3306, 0.3663, 0.9239], ["O", 0.6188, 0.7823, 0.6406], ["Si", 0.941, 0.663, 0.6588], ["O", 0.71, 0.1972, 0.9186], ["O", 0.8667, 0.2906, 0.8749], ["O", 0.2297, 0.9277, 0.64], ["O", 0.7657, 0.2171, 0.7788], ["O", 0.2623, 0.9289, 0.7624], ["O", 0.0638, 0.6749, 0.931], ["Si", 0.1193, 0.1497, 0.7637], ["Be", 0.1289, 0.9648, 0.657], ["Be", 0.0275, 0.9049, 0.6986], ["O", 0.3144, 0.4787, 0.7973], ["O", 0.355, 0.1863, 0.8661], ["O", 0.0518, 0.4616, 0.7783], ["O", 0.4148, 0.8292, 0.7377], ["O", 0.7805, 0.5977, 0.6432], ["O", 0.9282, 0.4437, 0.9624], ["Be", 0.4696, 0.9183, 0.8987], ["O", 0.0016, 0.0093, 0.7773], ["O", 0.6393, 0.0564, 0.7317], ["Si", 0.1416, 0.7055, 0.9005], ["Si", 0.0024, 0.4751, 0.6908], ["Si", 0.7687, 0.5985, 0.7611], ["O", 0.1526, 0.6695, 0.738], ["O", 0.1735, 0.5562, 0.6873], ["O", 0.992, 0.8206, 0.6683]]}, "structure_after_r2scan": {"lattice_angstrom": [[9.567, 5.524, 0.0], [-9.567, 5.524, 0.0], [0.0, 0.0, 46.629]], "sites_fractional": [["Ga", 0.0039, 0.5178, 0.602], ["Ga", 0.1667, 0.8342, 0.6052], ["Ga", 0.0061, 0.0139, 0.6053], ["Ga", 0.1717, 0.3476, 0.6042], ["Ga", 0.3401, 0.6769, 0.6024], ["Ga", 0.3302, 0.1653, 0.5949], ["Ga", 0.5009, 0.4992, 0.6003], ["Ga", 0.6649, 0.8334, 0.6037], ["Ga", 0.5039, 0.0043, 0.6004], ["Ga", 0.6667, 0.3283, 0.599], ["Ga", 0.8316, 0.6649, 0.6006], ["Ga", 0.8376, 0.1684, 0.5996], ["N", 0.1751, 0.6755, 0.5878], ["N", 0.3339, 0.0007, 0.5866], ["N", 0.1689, 0.179, 0.5878], ["N", 0.339, 0.5081, 0.5886], ["N", 0.5044, 0.8386, 0.5876], ["N", 0.5003, 0.3322, 0.5864], ["N", 0.6672, 0.6668, 0.5883], ["N", 0.8351, 0.9957, 0.5882], ["N", 0.6714, 0.1675, 0.5865], ["N", 0.8314, 0.4998, 0.5872], ["N", 0.0003, 0.8388, 0.5908], ["N", 0.0054, 0.3469, 0.5894], ["Ga", 0.1685, 0.6685, 0.5463], ["Ga", 0.3332, 0.9982, 0.5453], ["Ga", 0.1648, 0.1682, 0.5458], ["Ga", 0.3334, 0.5011, 0.5465], ["Ga", 0.5007, 0.8336, 0.5462], ["Ga", 0.5007, 0.334, 0.5447], ["Ga", 0.6671, 0.6677, 0.5462], ["Ga", 0.8333, 0.9977, 0.5466], ["Ga", 0.6671, 0.1661, 0.5452], ["Ga", 0.8338, 0.5003, 0.5455], ["Ga", 0.0011, 0.8352, 0.5475], ["Ga", 0.0015, 0.3362, 0.5468], ["N", 0.0, 0.5, 0.5323], ["N", 0.1667, 0.8333, 0.5323], ["N", 0.0, 0.0, 0.5323], ["N", 0.1667, 0.3333, 0.5323], ["N", 0.3333, 0.6667, 0.5323], ["N", 0.3333, 0.1667, 0.5323], ["N", 0.5, 0.5, 0.5323], ["N", 0.6667, 0.8333, 0.5323], ["N", 0.5, 0.0, 0.5323], ["N", 0.6667, 0.3333, 0.5323], ["N", 0.8333, 0.6667, 0.5323], ["N", 0.8333, 0.1667, 0.5323], ["Ga", 0.0, 0.5, 0.4903], ["Ga", 0.1667, 0.8333, 0.4903], ["Ga", 0.0, 0.0, 0.4903], ["Ga", 0.1667, 0.3333, 0.4903], ["Ga", 0.3333, 0.6667, 0.4903], ["Ga", 0.3333, 0.1667, 0.4903], ["Ga", 0.5, 0.5, 0.4903], ["Ga", 0.6667, 0.8333, 0.4903], ["Ga", 0.5, 0.0, 0.4903], ["Ga", 0.6667, 0.3333, 0.4903], ["Ga", 0.8333, 0.6667, 0.4903], ["Ga", 0.8333, 0.1667, 0.4903], ["N", 0.1667, 0.6667, 0.4766], ["N", 0.3333, 1.0, 0.4766], ["N", 0.1667, 0.1667, 0.4766], ["N", 0.3333, 0.5, 0.4766], ["N", 0.5, 0.8333, 0.4766], ["N", 0.5, 0.3333, 0.4766], ["N", 0.6667, 0.6667, 0.4766], ["N", 0.8333, 1.0, 0.4766], ["N", 0.6667, 0.1667, 0.4766], ["N", 0.8333, 0.5, 0.4766], ["N", 0.0, 0.8333, 0.4766], ["N", 1.0, 0.3333, 0.4766], ["Ga", 0.1667, 0.6667, 0.4346], ["Ga", 0.3333, 1.0, 0.4346], ["Ga", 0.1667, 0.1667, 0.4346], ["Ga", 0.3333, 0.5, 0.4346], ["Ga", 0.5, 0.8333, 0.4346], ["Ga", 0.5, 0.3333, 0.4346], ["Ga", 0.6667, 0.6667, 0.4346], ["Ga", 0.8333, 1.0, 0.4346], ["Ga", 0.6667, 0.1667, 0.4346], ["Ga", 0.8333, 0.5, 0.4346], ["Ga", 0.0, 0.8333, 0.4346], ["Ga", 1.0, 0.3333, 0.4346], ["N", 0.0, 0.5, 0.4209], ["N", 0.1667, 0.8333, 0.4209], ["N", 0.0, 0.0, 0.4209], ["N", 0.1667, 0.3333, 0.4209], ["N", 0.3333, 0.6667, 0.4209], ["N", 0.3333, 0.1667, 0.4209], ["N", 0.5, 0.5, 0.4209], ["N", 0.6667, 0.8333, 0.4209], ["N", 0.5, 0.0, 0.4209], ["N", 0.6667, 0.3333, 0.4209], ["N", 0.8333, 0.6667, 0.4209], ["N", 0.8333, 0.1667, 0.4209], ["Ga", 0.0, 0.5, 0.3789], ["Ga", 0.1667, 0.8333, 0.3789], ["Ga", 0.0, 0.0, 0.3789], ["Ga", 0.1667, 0.3333, 0.3789], ["Ga", 0.3333, 0.6667, 0.3789], ["Ga", 0.3333, 0.1667, 0.3789], ["Ga", 0.5, 0.5, 0.3789], ["Ga", 0.6667, 0.8333, 0.3789], ["Ga", 0.5, 0.0, 0.3789], ["Ga", 0.6667, 0.3333, 0.3789], ["Ga", 0.8333, 0.6667, 0.3789], ["Ga", 0.8333, 0.1667, 0.3789], ["N", 0.1667, 0.6667, 0.3652], ["N", 0.3333, 1.0, 0.3652], ["N", 0.1667, 0.1667, 0.3652], ["N", 0.3333, 0.5, 0.3652], ["N", 0.5, 0.8333, 0.3652], ["N", 0.5, 0.3333, 0.3652], ["N", 0.6667, 0.6667, 0.3652], ["N", 0.8333, 1.0, 0.3652], ["N", 0.6667, 0.1667, 0.3652], ["N", 0.8333, 0.5, 0.3652], ["N", 0.0, 0.8333, 0.3652], ["N", 1.0, 0.3333, 0.3652], ["H", 0.3333, 1.0, 0.3433], ["H", 0.1667, 0.1667, 0.3433], ["H", 0.3333, 0.5, 0.3433], ["H", 0.5, 0.8333, 0.3433], ["H", 0.6667, 0.6667, 0.3433], ["H", 0.6667, 0.1667, 0.3433], ["H", 0.8333, 0.5, 0.3433], ["H", 0.0, 0.8333, 0.3433], ["H", 1.0, 0.3333, 0.3433], ["Ga", 0.9894, 0.4897, 0.9995], ["Ga", 0.1778, 0.8343, 0.9992], ["Ga", 0.9941, 0.9947, 0.0003], ["Ga", 0.1604, 0.3294, 0.9995], ["Ga", 0.334, 0.6636, 0.9984], ["Ga", 0.3219, 0.1655, 0.9997], ["Ga", 0.505, 0.4901, 0.9976], ["Ga", 0.6635, 0.8273, 0.0001], ["Ga", 0.4978, 0.0113, 0.0025], ["Ga", 0.6578, 0.3176, 0.0015], ["Ga", 0.8317, 0.6587, 0.9972], ["Ga", 0.8302, 0.1572, 0.0025], ["N", 0.1629, 0.659, 0.0123], ["N", 0.3308, 0.0064, 0.0153], ["N", 0.1588, 0.163, 0.0143], ["N", 0.3367, 0.4964, 0.0113], ["N", 0.4981, 0.8371, 0.0126], ["N", 0.494, 0.3225, 0.0143], ["N", 0.6653, 0.6596, 0.0125], ["N", 0.829, 0.9922, 0.0156], ["N", 0.6716, 0.1636, 0.0173], ["N", 0.8231, 0.4907, 0.0139], ["N", 0.0033, 0.8285, 0.0113], ["N", 0.9953, 0.328, 0.014], ["Ga", 0.1661, 0.6655, 0.0548], ["Ga", 0.3326, 0.0015, 0.0564], ["Ga", 0.1656, 0.1662, 0.0556], ["Ga", 0.3344, 0.4995, 0.0543], ["Ga", 0.5003, 0.8341, 0.055], ["Ga", 0.499, 0.3319, 0.0557], ["Ga", 0.6668, 0.6651, 0.0547], ["Ga", 0.8329, 0.999, 0.0564], ["Ga", 0.6679, 0.167, 0.0576], ["Ga", 0.8318, 0.499, 0.0553], ["Ga", 0.0004, 0.8323, 0.0543], ["Ga", 0.9994, 0.3329, 0.0556], ["N", 0.0, 0.5, 0.0694], ["N", 0.1667, 0.8333, 0.0694], ["N", 0.0, 0.0, 0.0694], ["N", 0.1667, 0.3333, 0.0694], ["N", 0.3333, 0.6667, 0.0694], ["N", 0.3333, 0.1667, 0.0694], ["N", 0.5, 0.5, 0.0694], ["N", 0.6667, 0.8333, 0.0694], ["N", 0.5, 0.0, 0.0694], ["N", 0.6667, 0.3333, 0.0694], ["N", 0.8333, 0.6667, 0.0694], ["N", 0.8333, 0.1667, 0.0694], ["Ga", 0.0, 0.5, 0.1114], ["Ga", 0.1667, 0.8333, 0.1114], ["Ga", 0.0, 0.0, 0.1114], ["Ga", 0.1667, 0.3333, 0.1114], ["Ga", 0.3333, 0.6667, 0.1114], ["Ga", 0.3333, 0.1667, 0.1114], ["Ga", 0.5, 0.5, 0.1114], ["Ga", 0.6667, 0.8333, 0.1114], ["Ga", 0.5, 0.0, 0.1114], ["Ga", 0.6667, 0.3333, 0.1114], ["Ga", 0.8333, 0.6667, 0.1114], ["Ga", 0.8333, 0.1667, 0.1114], ["N", 0.1667, 0.6667, 0.1251], ["N", 0.3333, 1.0, 0.1251], ["N", 0.1667, 0.1667, 0.1251], ["N", 0.3333, 0.5, 0.1251], ["N", 0.5, 0.8333, 0.1251], ["N", 0.5, 0.3333, 0.1251], ["N", 0.6667, 0.6667, 0.1251], ["N", 0.8333, 1.0, 0.1251], ["N", 0.6667, 0.1667, 0.1251], ["N", 0.8333, 0.5, 0.1251], ["N", 0.0, 0.8333, 0.1251], ["N", 1.0, 0.3333, 0.1251], ["Ga", 0.1667, 0.6667, 0.1671], ["Ga", 0.3333, 1.0, 0.1671], ["Ga", 0.1667, 0.1667, 0.1671], ["Ga", 0.3333, 0.5, 0.1671], ["Ga", 0.5, 0.8333, 0.1671], ["Ga", 0.5, 0.3333, 0.1671], ["Ga", 0.6667, 0.6667, 0.1671], ["Ga", 0.8333, 1.0, 0.1671], ["Ga", 0.6667, 0.1667, 0.1671], ["Ga", 0.8333, 0.5, 0.1671], ["Ga", 0.0, 0.8333, 0.1671], ["Ga", 1.0, 0.3333, 0.1671], ["N", 0.0, 0.5, 0.1808], ["N", 0.1667, 0.8333, 0.1808], ["N", 0.0, 0.0, 0.1808], ["N", 0.1667, 0.3333, 0.1808], ["N", 0.3333, 0.6667, 0.1808], ["N", 0.3333, 0.1667, 0.1808], ["N", 0.5, 0.5, 0.1808], ["N", 0.6667, 0.8333, 0.1808], ["N", 0.5, 0.0, 0.1808], ["N", 0.6667, 0.3333, 0.1808], ["N", 0.8333, 0.6667, 0.1808], ["N", 0.8333, 0.1667, 0.1808], ["Ga", 0.0, 0.5, 0.2228], ["Ga", 0.1667, 0.8333, 0.2228], ["Ga", 0.0, 0.0, 0.2228], ["Ga", 0.1667, 0.3333, 0.2228], ["Ga", 0.3333, 0.6667, 0.2228], ["Ga", 0.3333, 0.1667, 0.2228], ["Ga", 0.5, 0.5, 0.2228], ["Ga", 0.6667, 0.8333, 0.2228], ["Ga", 0.5, 0.0, 0.2228], ["Ga", 0.6667, 0.3333, 0.2228], ["Ga", 0.8333, 0.6667, 0.2228], ["Ga", 0.8333, 0.1667, 0.2228], ["N", 0.1667, 0.6667, 0.2365], ["N", 0.3333, 1.0, 0.2365], ["N", 0.1667, 0.1667, 0.2365], ["N", 0.3333, 0.5, 0.2365], ["N", 0.5, 0.8333, 0.2365], ["N", 0.5, 0.3333, 0.2365], ["N", 0.6667, 0.6667, 0.2365], ["N", 0.8333, 1.0, 0.2365], ["N", 0.6667, 0.1667, 0.2365], ["N", 0.8333, 0.5, 0.2365], ["N", 0.0, 0.8333, 0.2365], ["N", 1.0, 0.3333, 0.2365], ["H", 0.3333, 1.0, 0.2584], ["H", 0.1667, 0.1667, 0.2584], ["H", 0.3333, 0.5, 0.2584], ["H", 0.5, 0.8333, 0.2584], ["H", 0.6667, 0.6667, 0.2584], ["H", 0.6667, 0.1667, 0.2584], ["H", 0.8333, 0.5, 0.2584], ["H", 0.0, 0.8333, 0.2584], ["H", 1.0, 0.3333, 0.2584], ["Si", 0.4761, 0.1937, 0.8851], ["Be", 0.5225, 0.9878, 0.8529], ["O", 0.6262, 0.0883, 0.8309], ["Si", 0.633, 0.4433, 0.6531], ["O", 0.9149, 0.9265, 0.7142], ["O", 0.6208, 0.4227, 0.6861], ["Be", 0.9643, 0.9917, 0.8408], ["Si", 0.4847, 0.7327, 0.6629], ["O", 0.9324, 0.0962, 0.8617], ["O", 0.7707, 0.0927, 0.9623], ["O", 0.6537, 0.5139, 0.7874], ["O", 0.3343, 0.0815, 0.815], ["O", 0.1777, 0.0173, 0.6918], ["Si", 0.7274, 0.2268, 0.8146], ["Si", 0.1803, 0.2533, 0.9375], ["O", 0.1686, 0.5883, 0.8336], ["Be", 0.7941, 0.843, 0.7367], ["Si", 0.1964, 0.53, 0.8628], ["O", 0.843, 0.6333, 0.9591], ["O", 0.313, 0.8041, 0.9116], ["O", 0.4223, 0.2619, 0.7196], ["Be", 0.7301, 0.732, 0.8338], ["Si", 0.6396, 0.1768, 0.7531], ["O", 0.5148, 0.8442, 0.688], ["O", 0.1117, 0.8016, 0.8795], ["O", 0.0847, 0.275, 0.7772], ["O", 0.2145, 0.2398, 0.8248], ["O", 0.6352, 0.3118, 0.8769], ["O", 0.1234, 0.3146, 0.9615], ["O", 0.1059, 0.9965, 0.8475], ["O", 0.6563, 0.8343, 0.7321], ["O", 0.9659, 0.01, 0.9624], ["O", 0.6494, 0.3183, 0.6387], ["O", 0.9824, 0.1693, 0.6829], ["Be", 0.9473, 0.0765, 0.8969], ["O", 0.8104, 0.7634, 0.7637], ["Be", 0.2525, 0.5426, 0.6636], ["O", 0.6727, 0.3058, 0.7317], ["O", 0.4297, 0.1233, 0.6751], ["O", 0.5978, 0.7401, 0.8369], ["Si", 0.642, 0.4651, 0.8207], ["O", 0.2929, 0.7384, 0.7873], ["Be", 0.362, 0.4185, 0.6604], ["O", 0.8622, 0.1387, 0.6357], ["Si", 0.3274, 0.1677, 0.6932], ["O", 0.522, 0.9541, 0.935], ["O", 0.2554, 0.5056, 0.743], ["Si", 0.4277, 0.3202, 0.94], ["Be", 0.9886, 0.0911, 0.7112], ["O", 0.3572, 0.6888, 0.9594], ["O", 0.4782, 0.3883, 0.8266], ["O", 0.8846, 0.5684, 0.7591], ["O", 0.4067, 0.5675, 0.6741], ["O", 0.1266, 0.5675, 0.8894], ["Si", 0.7674, 0.3303, 0.8953], ["O", 0.5504, 0.8811, 0.8775], ["O", 0.469, 0.2315, 0.9189], ["Be", 0.9998, 0.5359, 0.754], ["Be", 0.1747, 0.554, 0.7251], ["Be", 0.8904, 0.8754, 0.7893], ["O", 0.8616, 0.8696, 0.8219], ["O", 0.6496, 0.5325, 0.7341], ["Be", 0.9652, 0.3089, 0.7886], ["O", 0.5393, 0.4333, 0.9618], ["O", 0.11, 0.1746, 0.7299], ["Si", 0.914, 0.5585, 0.9418], ["Si", 0.5569, 0.8903, 0.7229], ["O", 0.1152, 0.3629, 0.8599], ["Si", 0.8641, 0.1982, 0.6672], ["Be", 0.3693, 0.0016, 0.6528], ["Si", 0.2576, 0.1357, 0.8381], ["O", 0.6899, 0.8284, 0.9616], ["O", 0.9258, 0.5738, 0.6869], ["O", 0.2015, 0.3814, 0.6439], ["Be", 0.1233, 0.2105, 0.6616], ["O", 0.4979, 0.4479, 0.6394], ["Si", 0.5895, 0.3814, 0.7202], ["O", 0.2884, 0.1971, 0.9594], ["Be", 0.1094, 0.8548, 0.8498], ["Si", 0.954, 0.2513, 0.8546], ["Si", 0.2473, 0.7432, 0.8199], ["Si", 0.1999, 0.4542, 0.7747], ["Si", 0.6457, 0.1107, 0.946], ["O", 0.0205, 0.6464, 0.6326], ["O", 0.2708, 0.1752, 0.7699], ["O", 0.0825, 0.0692, 0.6418], ["O", 0.5706, 0.1595, 0.9695], ["Si", 0.3378, 0.0818, 0.7803], ["O", 0.3632, 0.6033, 0.8679], ["O", 0.5031, 0.0221, 0.6389], ["O", 0.0847, 0.1641, 0.9121], ["O", 0.7102, 0.1489, 0.678], ["O", 0.8359, 0.4761, 0.9124], ["Si", 0.4854, 0.7512, 0.8547], ["O", 0.5005, 0.1423, 0.7708], ["O", 0.7391, 0.601, 0.8393], ["Be", 0.3438, 0.3824, 0.8161], ["O", 0.2852, 0.2661, 0.6741], ["O", 0.4681, 0.043, 0.881], ["Si", 0.8167, 0.9674, 0.948], ["O", 0.8183, 0.9838, 0.9144], ["O", 0.7084, 0.3577, 0.8201], ["O", 0.3387, 0.6904, 0.6423], ["O", 0.2926, 0.8873, 0.9661], ["O", 0.4003, 0.8257, 0.8376], ["O", 0.8973, 0.2612, 0.8215], ["O", 0.1516, 0.8101, 0.823], ["O", 0.9398, 0.3692, 0.6649], ["Si", 0.2735, 0.7961, 0.7569], ["O", 0.9858, 0.4316, 0.7246], ["Si", 0.3606, 0.8217, 0.9455], ["Be", 0.5879, 0.1438, 0.6624], ["O", 0.3316, 0.3722, 0.9241], ["O", 0.6134, 0.7784, 0.6409], ["Si", 0.9344, 0.6613, 0.6594], ["O", 0.7126, 0.2067, 0.9192], ["O", 0.865, 0.2962, 0.8751], ["O", 0.2238, 0.9302, 0.6401], ["O", 0.7593, 0.2188, 0.779], ["O", 0.2565, 0.9321, 0.7631], ["O", 0.0669, 0.6836, 0.9316], ["Si", 0.1151, 0.1524, 0.7637], ["Be", 0.1219, 0.9649, 0.6574], ["Be", 0.0194, 0.9034, 0.6989], ["O", 0.3126, 0.4825, 0.7986], ["O", 0.3496, 0.1854, 0.8675], ["O", 0.0532, 0.4667, 0.7797], ["O", 0.4054, 0.831, 0.737], ["O", 0.7746, 0.5966, 0.6435], ["O", 0.9333, 0.4507, 0.9623], ["Be", 0.4717, 0.9241, 0.8988], ["O", 0.9941, 0.0116, 0.7763], ["O", 0.6329, 0.0558, 0.7327], ["Si", 0.1439, 0.713, 0.9009], ["Si", 0.9968, 0.4758, 0.692], ["Si", 0.7583, 0.5947, 0.7621], ["O", 0.1442, 0.6717, 0.7397], ["O", 0.1676, 0.559, 0.6881], ["O", 0.9854, 0.8195, 0.6686]]}, "definitions": "The barrier for holes is the channel's valence edge less the insulator's, and that for electrons is the insulator's conduction edge less the channel's. By our own rule, the glass's valence edge passes over one filled level for every 20 anions, which in oxides usually puts it 0.2 to 0.7 eV under the highest, and with nitrogen can put it further. Its conduction edge passes over up to as many empty levels that are spread over fewer than ten atoms.", "run_times": ["r²SCAN and HSE06 on the channel's crystal (4 atoms): 11 s on 16 vCPUs (Intel Xeon).", "melt, quench and vibrations of the glass with PET-MAD, 6 runs (125 atoms): 1,884 to 1,982 s each on 4 vCPUs (AMD EPYC).", "r²SCAN relaxation of the glass in the DFT code, 6 runs (125 atoms): 118 to 364 s each on 16 vCPUs (AMD EPYC).", "levels of the glass in the DFT code, once with HSE06 and twice with dielectric-dependent PBE0, 6 runs (125 atoms): 246 to 397 s each on 16 vCPUs (AMD EPYC, Intel Xeon).", "melt and quench of the insulator on the channel with PET-MAD, 10 runs (307 atoms): 826 to 3,410 s each on 16 vCPUs (AMD EPYC, Intel Xeon).", "r²SCAN relaxation of the stack in the DFT code, 10 runs (397 atoms): 290 to 1,645 s each on 16 vCPUs (AMD EPYC, Intel Xeon)."]}